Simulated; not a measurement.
{"formula": "La3FeAl3Ge2", "space_group": "P-62m", "property": "Bader charges", "method": {"name": "r²SCAN, with Bader's analysis of the density", "program": "our DFT code", "known_error": "In our tests on over 100 crystals, our DFT code's and VASP's mean charges of an element differed by 0.01 e in the median, and by about 0.3 e at most, in perchlorates, where our DFT code's match a calculation with all the electrons."}, "notes": ["A Bader charge is not an oxidation state: in a salt it's usually smaller, and in an alloy it also counts how the atoms share the space.", "Our own script averages the atoms' charges, and gives any maximum of the density on a bond between two like atoms of a non-metal or metalloid to those atoms.", "Electrons between the atoms, as in an electride, count as an atom's unless the density has a maximum there.", "The remaining notes are on the crystal's structure and ground state.", "r²SCAN puts the magnetic metals Cr, Fe and Co too low in energy beside many of their compounds, so one that has been made can seem unstable, most of all where that element is among its competing phases.", "r²SCAN can give a metal moments that are too large, or that the real one lacks, and can choose the wrong order."], "structure": {"cell": {"a": 7.311, "c": 4.377}, "sites": [["La", "3f", 0.4056, 0, 0], ["Fe", "1a", 0, 0, 0], ["Al", "3g", 0.7821, 0, 0.5], ["Ge", "2d", "1/3", "2/3", 0.5]], "relaxed_in": "r²SCAN", "starting_structure": "a calculated one from the Alexandria database"}, "values": {"mean_charges_e": {"La": 1.34, "Fe": -1.22, "Al": 0.2, "Ge": -1.7}, "mean_basin_volumes_Å3": {"La": 22.7, "Fe": 21.6, "Al": 18.2, "Ge": 29.2}}, "ground_state": {"method": "r²SCAN", "program": "our DFT code", "energy_above_hull_meV_per_atom": 66, "magnetic_order": "antiferromagnetic"}, "run_times": {"this_property": ["Our DFT code, r²SCAN single point with Bader charges (18 atoms, 294 k-points, spin-polarised): 39 s on 16 vCPUs (AMD EPYC)."]}}